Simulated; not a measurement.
{"formula": "FeTaNbO6", "space_group": "P4_2nm", "property": "relaxed structure and formation energy", "method": {"name": "r²SCAN+U (U = 2.5 eV on Fe)", "program": "dft", "known_error": "On oxides and halides with a U in our tests, it missed measured formation enthalpies by 0.03 eV per atom and volumes by 1% on average. Its competing phases and elements may have used any of our builds. Put on one zero, their energies agreed within 0.13 meV per atom in nine of ten, but about one magnetic run in fifty ended in another state."}, "notes": ["A learned potential took the relaxation's first steps, and DFT finished it. No distortion of lower symmetry was looked for, except any that an order of spins or orbitals brings, so the crystal may be unstable against one.", "The values with spin–orbit coupling rest on a further run, with no atom moved and the spins started along c. All the others leave it out.", "The hull is built from a list of measured and predicted phases of these elements, in the same method. Most of those were relaxed by a learned potential and then loosely by DFT, which in a few left the potential's cell as it was.", "The energies of the metals with a U, and of O₂, F₂ and Cl₂, each have a shift that is fitted to measured formation enthalpies.", "A label such as O1 counts that element's sites, in the structure's order.", "Our list of phases has no other structure of this formula, so none was compared.", "Its gap is called direct or indirect in the zone of the magnetic cell, which is twice as large as the crystal's primitive cell and folds its bands.", "In our tests on oxides, the gap in r²SCAN with a U missed measured ones by 0.5 eV on average, and was about as often too wide as too narrow.", "r²SCAN+U can choose the wrong magnetic order, or give one to a crystal that really has none."], "caution": "Some of these results are doubtful; see the notes after them.", "values": {"formation_energy_eV_per_atom": -2.78, "energy_above_hull_meV_per_atom": 12, "band_gap_eV": 1.68, "gap_is_direct": false, "least_direct_gap_eV": 1.71, "density_g_per_cm3": 6.75, "volume_Å3_per_atom": 11.63, "magnetic_order": "antiferromagnetic", "kind_of_order_is_decided_in_this_method": true, "net_moment_μB_per_formula_unit": 0.0, "formation_energy_with_spin_orbit_eV_per_atom": -2.779, "band_gap_with_spin_orbit_eV": 1.65, "dimensions_of_bonding": 3, "is_polar": true, "nearest_neighbours_Å": {"Nb–O": 1.97, "Ta–O": 1.97, "Fe–O": 2.1}, "neighbours": {"Fe": "6 O (2 at 2.10 and 4 at 2.16 Å) [FeO₆ octahedron, angles 80 to 100°]", "Ta": "6 O (2 at 1.97, 2 at 1.98 and 2 at 2.00 Å) [TaO₆ octahedron, angles 79 to 96°]", "Nb": "6 O (2 at 1.97, 2 at 1.98 and 2 at 2.02 Å) [NbO₆ octahedron, angles 78 to 96°]", "O1": "1 Ta at 2.00 Å, 1 Nb at 2.02 Å and 1 Fe at 2.10 Å", "O2": "1 Ta at 1.97 Å, 1 Nb at 1.98 Å and 1 Fe at 2.16 Å", "O3": "1 Nb at 1.97 Å, 1 Ta at 1.98 Å and 1 Fe at 2.16 Å"}, "shortest_distances_of_other_pairs_Å": {"Fe–Nb": 3.03, "Fe–Ta": 3.05, "Ta–Nb": 3.11}, "lowest_mixture_of_other_formulas": [{"formula": "FeNb2O6", "space_group": "Pbcn", "share_of_atoms": 0.5, "formation_energy_eV_per_atom": -2.718, "structure_is_from": "the Materials Project"}, {"formula": "FeTa2O6", "space_group": "P4_2/mnm", "share_of_atoms": 0.5, "formation_energy_eV_per_atom": -2.867, "structure_is_from": "the Materials Project"}], "energy_above_that_mixture_meV_per_atom": 12}, "structure": {"cell": {"a": 4.773, "c": 9.19}, "sites": [["Fe", "2a", 0, 0, 0], ["Ta", "2a", 0, 0, 0.3318], ["Nb", "2a", 0, 0, 0.6706], ["O", "4c", 0.1887, 0.1887, 0.5], ["O", "4c", 0.2065, 0.2065, 0.1801], ["O", "4c", 0.2071, 0.2071, 0.821]], "relaxed_in": "r²SCAN+U (U = 2.5 eV on Fe)", "before_relaxation": {"source": "a calculated one from the Alexandria database", "space_group": "P4_2nm", "cell": {"a": 4.838, "c": 9.281}, "sites": [["Fe", "2a", 0, 0, 0], ["Ta", "2a", 0, 0, 0.3317], ["Nb", "2a", 0, 0, 0.6706], ["O", "4c", 0.1882, 0.1882, 0.4989], ["O", "4c", 0.2053, 0.2053, 0.1803], ["O", "4c", 0.2076, 0.2076, 0.8208]]}}, "notes_on_the_results": {"notes": ["Through its 6 O, Fe shares edges with 1 Ta and 1 Nb, and corners with 4 Ta and 4 Nb. Through its 6 O, Ta shares edges with 1 Fe and 1 Nb, and corners with 4 Fe and 4 Nb. Through its 6 O, Nb shares edges with 1 Fe and 1 Ta, and corners with 4 Fe and 4 Ta.", "The formation energy is relative to Fe's fitted energy, bcc Ta, bcc Nb and O₂'s fitted energy.", "Occupations of the d shells' natural orbitals, out of 1 for each spin, with U = 2.5 eV on Fe: Fe, majority 1.00 × 2, 0.99 × 2, 0.98 and minority 0.95, 0.12, 0.09, 0.03 × 2.", "The electrons with a U may settle in several states, and this is the lowest that a search found in this cell."]}, "run_times": {"relaxation_and_ground_state": ["The learned potential PET-OMat, first guess at the structure, which DFT may not use (18 atoms): 11 s on 4 vCPUs (AMD EPYC).", "r²SCAN+U single point, 12 runs: from 13 s (18 atoms, 75 k-points, light settings) to 49 s (18 atoms, 192 k-points, spin-polarised) on 4 vCPUs (AMD EPYC), summing to 6.1 min.", "r²SCAN+U single point, 5 runs (36 atoms, spin-polarised): from 21 s (32 k-points, light settings) to 60 s (96 k-points) on 16 vCPUs (AMD EPYC), summing to 2.9 min.", "r²SCAN+U search for the lowest filling of the orbitals, 2 runs (spin-polarised, light settings): 44 s (36 atoms, 12 k-points) and 56 s (18 atoms, 18 k-points) on 4 vCPUs (AMD EPYC).", "r²SCAN+U relaxation (18 atoms, 75 k-points, spin-polarised, 6 steps): 17 s on 16 vCPUs (AMD EPYC).", "r²SCAN+U single point with band energies, 3 runs (36 atoms, spin-polarised): from 28 s (16 k-points, bands at 14 k-points) to 1.9 min (96 k-points, bands at 75 k-points) on 16 vCPUs (AMD EPYC), summing to 3.7 min.", "r²SCAN+U+SOC single point with band energies (36 atoms, 16 k-points, bands at 14 k-points): 9.8 min on 16 vCPUs (AMD EPYC).", "Together these used 5.0 vCPU-hours."]}}